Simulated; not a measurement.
{"material": "GaSe-type AlS on GaS, antiparallel", "series": ["One layer on GaS, antiparallel, on a common lattice: the upper layer changes", "GaSe-type AlS on one layer, antiparallel, on a common lattice: the lower layer changes"], "method": "Plane-wave PAW DFT in VASP, with static nuclei and a dipole correction, for a free-standing stack. It's relaxed in r²SCAN+rVV10 at 480 eV and 12×12 k-points, and again in each of rev-vdW-DF2, optB86b-vdW and LDA, on that method's own lattice. The layers are strained to one lattice, at which their tensions cancel, so there is no moiré. HSE06-D3(BJ) gives single points on the r²SCAN+rVV10 structures, at 350 eV and 9×9 k-points. Levels are generalised Kohn–Sham ones, on the mesh and the lines of symmetry, or for HSE06 on its mesh and at the main method's edges and valleys. Spin–orbit coupling is left out unless it's named, and starts with spin were tried in r²SCAN+rVV10. Each layer's type of structure is assumed, and it may never have been made in that form. The whole upper layer is shifted along the cell's long diagonal, and at each shift only its mean place in the plane is held. Each stacking keeps its symmetry, which in the hollows is threefold. Barriers and stresses are read from a Fourier series through those energies and slopes. Real bilayers switch by moving their walls, so the barrier gives no coercive field. The FFT grids are set by hand, so that compared runs share them, and VASP warns wherever one is under its accurate size.", "definitions": "In the eclipsed stacking the facing anions lie over each other, and the hollow ones are a third and two thirds of the cell's long diagonal from it. A stacking's letters are its planes' sites from the bottom, with capitals for the anions and a space between layers. Two layers are parallel if the sites run the same way from the first plane of each to its second. The binding energy is against the layers alone on the same lattice, per area of one interface, and a spacing is between the facing planes of atoms. The potential's step is the electrostatic potential in the vacuum above less that below, and so is positive where the dipole points up. An electron's vacuum level is that much higher below than above. The polarisation is the dipole per area, which is ε₀ times the step. The moved electrons are those that cross the middle of a gap as the layers are put together.", "known_errors": ["Against measurements, r²SCAN+rVV10's mean absolute error, as a share of their mean, is 16% for the steps of BN's and four dichalcogenides' parallel stacks of 2 to 6 layers (chiefly Wang et al., arXiv:2108.07659, and Cao et al., arXiv:2407.20303; 14 values, mostly too low; 18% in changes between like cases, with 13 of 16 the right way; mark met); 2.8% for a BN bilayer's steps up to 1.7 GPa (arXiv:2609.30491; 5 values, mostly too high; 13% in changes between like cases, with 10 of 10 the right way; mark met); 6% for the splittings at K between the layers of WSe₂ (2 values; 36% in changes between like cases, with 1 of 1 the right way; mark met); 7% for bilayers' shear modes (10 values, mostly too low; 29% in changes between like cases, with 4 of 4 the right way; mark met); 6% for their breathing modes (7 values, mostly too low; 48% in changes between like cases, with 5 of 5 the right way; mark met); 51% for a shear wall's width in WS₂ (Weston et al., arXiv:1911.12664, who don't define it; 1 value, too high; mark missed); 0.3% for hexagonal layers' lattice constants, against their bulk crystals' (11 values, mostly too high; 2.2% in changes between like cases, with 53 of 53 the right way; mark met); 1.6% for the distances between layers' middles, against their bulk crystals' (13 values, mostly too high; 3.4% in changes between like cases, with 67 of 67 the right way; mark met). The marks are our own, and were set beforehand.", "Barriers and binding energies weren't checked against measurements. In an early sample of these bilayers, the bridge's energy differs from the RPA's by 6% (40 cases, and 30% at worst) in r²SCAN+rVV10, and by 77% (40 cases, mostly above, and 124% at worst) in HSE06-D3(BJ). Neither the RPA nor HSE06-D3(BJ) has its own spacings, on which that energy depends steeply.", "The LDA has no long-range dispersion. Its binding energies in an early sample of bilayers differ from r²SCAN+rVV10's by 34% (144 cases, mostly below, and 50% at worst).", "In an early sample, Quantum ESPRESSO differs from VASP by 7% (47 cases, mostly below, and at worst −9.9 against +1.9 mV) in the step, and 11% (56 cases, mostly below, and 18% at worst) in the bridge's energy. Each such percentage is the sum of the differences' sizes over the sum of the values'. A later case can differ by more than the sample's worst.", "A Janus layer's own step differs between the codes through Quantum ESPRESSO's potentials, which were made for PBE. In one MoSSe layer its step is 11% under VASP's with PseudoDojo's and 5% over with SG15's, while harder potentials move VASP's by under 2%.", "Band edges and gaps weren't checked against measurements. These methods' gaps, HSE06's included, are usually under a free layer's quasiparticle gap."], "layers_from_the_bottom": [{"layer": "GaS", "structure": "of GaSe's type", "r²SCAN+rVV10": {"own_lattice_constant_A": 3.576, "strain_percent": -0.27, "size_of_its_own_step_V": 0.0}}, {"layer": "GaSe-type AlS", "structure": "of GaSe's type", "r²SCAN+rVV10": {"own_lattice_constant_A": 3.557, "strain_percent": 0.27, "size_of_its_own_step_V": 0.0}}], "symmetry": "The two hollow stackings aren't related by symmetry, so they can differ in energy, and their dipoles needn't be opposite.", "lattice_constant_A": {"r²SCAN+rVV10": 3.567, "rev-vdW-DF2": 3.583, "optB86b-vdW": 3.577, "LDA": 3.523}, "binding_energy_in_the_lower_hollow_meV_per_A2": {"r²SCAN+rVV10": 14.98, "LDA": 8.27}, "stackings": {"first hollow": {"sites": "AbbA BaaB", "spacing_A": {"r²SCAN+rVV10": 3.243, "rev-vdW-DF2": 3.173, "optB86b-vdW": 3.174, "LDA": 3.076}, "potential's_step_mV": {"r²SCAN+rVV10": 17.4, "rev-vdW-DF2": 17.1, "optB86b-vdW": 17.3, "LDA": 22.8, "HSE06-D3(BJ)": 8.5}, "upward_force_left_on_the_upper_layer_eV_per_A_per_cell": {"HSE06-D3(BJ)": -0.063}, "electrons_moved_up_1e12_per_cm2": {"r²SCAN+rVV10": [-0.47]}, "shear_mode_of_rigid_layers_per_cm": {"r²SCAN+rVV10": 17.7, "rev-vdW-DF2": 17.8, "optB86b-vdW": 17.9, "LDA": 18.3}, "breathing_mode_of_rigid_layers_per_cm": {"r²SCAN+rVV10": 35.3, "rev-vdW-DF2": 36.6, "optB86b-vdW": 36.7, "LDA": 35.7}, "gap_eV": {"r²SCAN+rVV10": 2.146, "rev-vdW-DF2": 1.849, "rev-vdW-DF2 with spin–orbit coupling": 1.845, "optB86b-vdW": 1.864, "LDA": 1.709, "HSE06": 2.588}, "valence_and_conduction_edges_against_the_vacuum_above_eV": {"r²SCAN+rVV10": [-6.21, -4.064], "rev-vdW-DF2": [-6.177, -4.329], "rev-vdW-DF2 with spin–orbit coupling": [-6.174, -4.329], "optB86b-vdW": [-6.156, -4.292], "LDA": [-6.133, -4.424], "HSE06": [-6.544, -3.957]}, "their_places": {"r²SCAN+rVV10": ["0.20 of the way from Γ to K, with 53% and 47% on the layers from the bottom", "M, with 11% and 89% on the layers from the bottom"], "rev-vdW-DF2 with spin–orbit coupling": ["0.20 of the way from Γ to K, with 55% and 45% on the layers from the bottom", "M, with 11% and 89% on the layers from the bottom"], "HSE06": ["0.20 of the way from Γ to K, with 55% and 45% on the layers from the bottom", "M, with 10% and 90% on the layers from the bottom"]}}, "second hollow": {"sites": "AbbA CbbC", "energy_over_the_first_hollow_meV_per_cell": {"r²SCAN+rVV10": 3.75, "rev-vdW-DF2": 0.84, "optB86b-vdW": 0.85, "LDA": 4.54, "HSE06-D3(BJ)": 1.27}, "spacing_A": {"r²SCAN+rVV10": 3.232, "rev-vdW-DF2": 3.146, "optB86b-vdW": 3.148, "LDA": 3.046}, "potential's_step_mV": {"r²SCAN+rVV10": 38.8, "rev-vdW-DF2": 43.4, "optB86b-vdW": 42.4, "LDA": 55.8, "HSE06-D3(BJ)": 27.9}, "upward_force_left_on_the_upper_layer_eV_per_A_per_cell": {"HSE06-D3(BJ)": -0.062}, "electrons_moved_up_1e12_per_cm2": {"r²SCAN+rVV10": [-0.96]}, "shear_mode_of_rigid_layers_per_cm": {"r²SCAN+rVV10": 17.3, "rev-vdW-DF2": 18.2, "optB86b-vdW": 18.3, "LDA": 18.1}, "breathing_mode_of_rigid_layers_per_cm": {"r²SCAN+rVV10": 33.0, "rev-vdW-DF2": 34.2, "optB86b-vdW": 34.6, "LDA": 32.5}, "gap_eV": {"r²SCAN+rVV10": 2.132, "rev-vdW-DF2": 1.818, "rev-vdW-DF2 with spin–orbit coupling": 1.815, "optB86b-vdW": 1.835, "LDA": 1.673, "HSE06": 2.578}, "valence_and_conduction_edges_against_the_vacuum_above_eV": {"r²SCAN+rVV10": [-6.192, -4.06], "rev-vdW-DF2": [-6.15, -4.333], "rev-vdW-DF2 with spin–orbit coupling": [-6.147, -4.333], "optB86b-vdW": [-6.129, -4.294], "LDA": [-6.097, -4.423], "HSE06": [-6.527, -3.949]}, "their_places": {"r²SCAN+rVV10": ["0.20 of the way from Γ to K, with 55% and 46% on the layers from the bottom", "M, with 6% and 94% on the layers from the bottom"], "rev-vdW-DF2 with spin–orbit coupling": ["0.20 of the way from Γ to K, with 57% and 43% on the layers from the bottom", "M, with 10% and 90% on the layers from the bottom"], "HSE06": ["0.20 of the way from Γ to K, with 56% and 44% on the layers from the bottom", "M, with 4% and 96% on the layers from the bottom"]}}, "bridge": {"sites": "midway between the hollows", "energy_over_the_first_hollow_meV_per_cell": {"r²SCAN+rVV10": 13.6, "LDA": 13.54, "HSE06-D3(BJ)": 16.55}, "spacing_A": {"r²SCAN+rVV10": 3.335, "LDA": 3.188}, "potential's_step_mV": {"r²SCAN+rVV10": 25.2, "LDA": 32.2, "HSE06-D3(BJ)": 16.4}, "upward_force_left_on_the_upper_layer_eV_per_A_per_cell": {"HSE06-D3(BJ)": -0.061}}, "eclipsed": {"sites": "AbbA AccA", "energy_over_the_first_hollow_meV_per_cell": {"r²SCAN+rVV10": 59.73, "optB86b-vdW": 61.46, "LDA": 48.28, "HSE06-D3(BJ)": 82.1}, "spacing_A": {"r²SCAN+rVV10": 3.818, "rev-vdW-DF2": 3.723, "optB86b-vdW": 3.717, "LDA": 3.705}, "potential's_step_mV": {"r²SCAN+rVV10": 8.8, "rev-vdW-DF2": 8.9, "optB86b-vdW": 8.3, "LDA": 8.5, "HSE06-D3(BJ)": 4.4}, "upward_force_left_on_the_upper_layer_eV_per_A_per_cell": {"HSE06-D3(BJ)": -0.058}}}, "sliding_between_the_hollows": {"change_in_the_step_from_the_first_to_the_second_mV": {"r²SCAN+rVV10": 21.4, "rev-vdW-DF2": 26.3, "optB86b-vdW": 25.1, "LDA": 33.0, "HSE06-D3(BJ)": 19.3}, "half_the_change_in_polarisation_pC_per_m": {"r²SCAN+rVV10": 0.095, "rev-vdW-DF2": 0.116, "optB86b-vdW": 0.111, "LDA": 0.146, "HSE06-D3(BJ)": 0.086}, "methods_agree_on_that_change's_sign": "yes", "methods_agree_on_the_lower_hollow": "yes", "barrier_from_the_lower_hollow_meV_per_cell": {"r²SCAN+rVV10": 13.7, "LDA": 13.77}, "barrier_from_the_lower_hollow_meV_per_A2": {"r²SCAN+rVV10": 1.243, "LDA": 1.281}, "barrier_from_the_higher_hollow_meV_per_cell": {"r²SCAN+rVV10": 9.95, "LDA": 9.23}, "largest_shear_stress_out_of_the_lower_hollow_MPa": {"r²SCAN+rVV10": 287.0, "optB86b-vdW": 274.0, "LDA": 289.0}}, "r²SCAN+rVV10_along_the_long_diagonal": {"shift_from_the_eclipsed_stacking_A": [0.0, 1.03, 2.059, 2.574, 3.089, 3.604, 4.119, 5.148], "energy_meV_per_cell": [59.73, 36.82, 0.0, 7.03, 13.6, 9.91, 3.75, 38.03], "spacing_A": [3.818, 3.566, 3.243, 3.298, 3.335, 3.294, 3.232, 3.575], "potential's_step_mV": [8.8, 13.6, 17.4, 18.9, 25.2, 32.6, 38.8, 16.5]}, "r²SCAN+rVV10_structure_in_the_first_hollow": {"cell_A": [[3.0889, -1.7834, 0.0], [3.0889, 1.7834, 0.0], [0.0, 0.0, 27.0]], "fractional_positions": {"S": "0.0000 0.0000 0.2682; 0.0000 0.0000 0.4385; 0.3333 0.3333 0.5586; 0.3333 0.3333 0.7318", "Ga": "0.3333 0.3333 0.3082; 0.3333 0.3333 0.3985", "Al": "0.0000 0.0000 0.5973; 0.0000 0.0000 0.6931"}}, "run_times": ["r²SCAN+rVV10 relaxation in VASP, 10 runs (4 atoms): 62 to 695 s each on 8 vCPUs (AMD EPYC, Intel Xeon).", "r²SCAN+rVV10 relaxation in VASP, 5 runs (4 to 8 atoms): 309 to 761 s each on 16 vCPUs (AMD EPYC, Intel Xeon).", "r²SCAN+rVV10 relaxation in VASP, 6 runs (8 atoms): 504 to 935 s each on 32 vCPUs (AMD EPYC).", "r²SCAN+rVV10 single point and bands in VASP, 2 runs (8 atoms): 360 to 504 s each on 32 vCPUs (AMD EPYC, Intel Xeon).", "r²SCAN+rVV10 single points in VASP, 2 runs (8 atoms): 706 to 844 s each on 16 vCPUs (AMD EPYC, Intel Xeon).", "rev-vdW-DF2 relaxation in VASP, 13 runs (4 to 8 atoms): 37 to 522 s each on 8 vCPUs (AMD EPYC, Intel Xeon).", "rev-vdW-DF2 relaxation in VASP, 5 runs (8 atoms): 282 to 641 s each on 16 vCPUs (AMD EPYC).", "rev-vdW-DF2 single point and bands in VASP, 2 runs (8 atoms): 227 to 253 s each on 16 vCPUs (AMD EPYC).", "rev-vdW-DF2 single point and bands with spin–orbit coupling in VASP, 2 runs (8 atoms): 764 to 794 s each on 32 vCPUs (AMD EPYC, Intel Xeon).", "rev-vdW-DF2 single points in VASP, 2 runs (8 atoms): 484 to 565 s each on 8 vCPUs (AMD EPYC).", "optB86b-vdW relaxation in VASP, 13 runs (4 to 8 atoms): 47 to 544 s each on 8 vCPUs (AMD EPYC, Intel Xeon).", "optB86b-vdW relaxation in VASP, 5 runs (8 atoms): 246 to 520 s each on 16 vCPUs (AMD EPYC).", "optB86b-vdW single point and bands in VASP, 2 runs (8 atoms): 159 to 249 s each on 16 vCPUs (AMD EPYC).", "optB86b-vdW single points in VASP, 2 runs (8 atoms): 390 to 544 s each on 8 vCPUs (Intel Xeon).", "LDA relaxation in VASP, 13 runs (4 to 8 atoms): 18 to 252 s each on 8 vCPUs (AMD EPYC, Intel Xeon).", "LDA relaxation in VASP, 5 runs (8 atoms): 226 to 835 s each on 16 vCPUs (AMD EPYC, Intel Xeon).", "LDA single point and bands in VASP, 2 runs (8 atoms): 208 to 286 s each on 16 vCPUs (AMD EPYC).", "LDA single points in VASP, 2 runs (8 atoms): 383 to 403 s each on 8 vCPUs (AMD EPYC).", "HSE06-D3(BJ) single point in VASP, 4 runs (8 atoms): 1,327 to 4,535 s each on 32 vCPUs (AMD EPYC, Intel Xeon).", "r²SCAN+rVV10 single points with spin in VASP, 2 runs (8 atoms): 642 to 737 s each on 16 vCPUs (AMD EPYC, Intel Xeon).", "r²SCAN+rVV10 single points of the layers, together and alone, in VASP, 2 runs (8 atoms): 308 to 367 s each on 16 vCPUs (AMD EPYC)."]}